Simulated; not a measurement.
{"formula": "YBiO4", "space_group": "C2/c", "property": "spin–orbit splittings at the band edges", "method": {"name": "r²SCAN with spin–orbit coupling", "program": "dft", "known_error": "In our tests on 11 semiconductors with no atom heavier than tellurium, r²SCAN's split-off energies were typically 5% under the measured ones (in Carrier and Wei, arXiv:cond-mat/0403409), while its gaps are usually too narrow, and its spin splittings have had only one test against measurement (Sakano et al., arXiv:1205.3005)."}, "notes": ["The bands, and so the gap, were made self-consistent with spin–orbit coupling, with no atom moved.", "The crystal has an inversion, which with time reversal keeps every level twofold, so no band's spins are split.", "Coordinates of k are in the reciprocal axes of the conventional cell.", "The remaining notes are on the crystal's structure and ground state.", "The gap in r²SCAN is typically 20 to 30% too narrow, by our tests."], "values": {"r²SCAN_gap_without_the_coupling_eV": 1.23, "r²SCAN_gap_with_the_coupling_eV": 1.26, "valence_top_at": "zone-boundary point k = (0, 1, 0)", "conduction_bottom_at": "Γ", "valence_spin_splitting_meV": 0, "valence_spin_splitting_coefficient_α_eV_Å": 0, "conduction_spin_splitting_meV": 0, "conduction_spin_splitting_coefficient_α_eV_Å": 0}, "structure": {"cell": {"a": 7.219, "b": 11.115, "c": 5.237, "beta": 131.11}, "sites": [["Y", "4e", 0, 0.1352, 0.25], ["Bi", "4e", 0, 0.6035, 0.25], ["O", "8f", 0.1757, 0.2823, 0.6693], ["O", "8f", 0.2467, 0.472, 0.2342]], "relaxed_in": "r²SCAN", "starting_structure": "a calculated one from the Open Quantum Materials Database"}, "ground_state": {"method": "r²SCAN", "program": "dft", "energy_above_hull_meV_per_atom": 0, "magnetic_order": "none"}, "notes_on_the_results": {"notes": ["Without the coupling, neither edge is a threefold level that lies clear of the other bands, so no split-off energy is given."]}, "run_times": {"this_property": ["r²SCAN+SOC single point with band energies (12 atoms, 60 k-points, with a search for the band edges): 1.8 min on 16 vCPUs (AMD EPYC)."]}}